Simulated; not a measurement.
{"capacitor": "A film of wurtzite AlN (0001), 8 cation planes thick, at the polar bulk's lattice, between W(110) electrodes", "model": "It's a periodic stack at 0 K, which starts as one domain with abrupt, coherent interfaces, though the search may move their outermost anions. One slab of the electrode joins the film's top to the next image's bottom, which shorts the capacitor. The cell's area is 41.6 Å², each plane has 5 of the film's cations, and the electrodes are strained onto it. Unless a change is named, the film starts stoichiometric, in whole bilayers. Polarisation is counted from the flat, layered form's, so it points to the metal-polar face.", "method": "Plane-wave PAW DFT in VASP 6.6.1 at 520 eV, with 4 irreducible k-points, Gaussian smearing of 0.15 eV and no spin. For each face the learned potential PET-MAD proposed structures, from a basin-hopping search of the registry and the outermost atoms' places, at one orientation of the electrode. Where it found several low ones, they were ranked by three DFT steps each, in a film of 6 cation planes whose middle was held as in the bulk. The whole stack's atoms and its third cell vector were then relaxed in r²SCAN+rVV10, with PET-MAD proposing the steps. Every other method is a single point on that structure. A barrier is the distance from the Fermi level to the film's band edge, extrapolated to its outermost cations along the straight line of the electrostatic potential at its middle's atoms, whose slope is the field. In a polar (001) fluorite that line is fitted with a tail from each face, which falls to 31% a plane, so its field is the one that the middle would have without the faces' distortions. r²SCAN+rVV10's edges are those of a crystal that repeats the film's middle, on a Γ-centred mesh and without spin–orbit coupling. Each other method's edges are those, moved by its difference from r²SCAN+rVV10 in the bulk. r²SCAN+rVV10, PBEsol, LDA and RPBE, whose gaps are too small, are each self-consistent in the whole stack, as is TASK, whose gap is wider. The values with HSE06's edges keep r²SCAN+rVV10's potential and Fermi level in the stack. The polarisation is the Berry phase of the crystal that repeats the middle, and the displacement field adds the electrons' response to the film's field, by PBEsol's optical permittivity. A layer's offset is null where it lacks a fifth or more of the bulk's anions. A contact is a pair within 1.2 times the sum of its covalent radii, and isn't a bond where anions lie between two metals.", "known_errors": "These ideal interfaces miss our marks against measured ones, which are rough, oxidised and full of defects. Our 52 barriers with HSE06's edges are a mean of 0.6 eV (28%) off, counting three that we couldn't calculate as wholly wrong, and their changes between electrodes 0.47 eV (94%), with 71% of signs right. In GaN the Fermi level always came out too near the valence band, by up to 1.2 eV. In our own tests, HSE06 in the whole stack differed from its edges alone by a mean of 0.15 eV, and by up to 0.7 (25%). An electrode twice as thick moved two stacks' barriers by up to 0.07 eV (3%), and Quantum ESPRESSO matched VASP's PBEsol barriers to a mean of 0.01 eV (under 1%). The barriers' changes on switching also miss our mark. Eight are a mean of 0.7 eV (130%) from measured ones, which is worse than guessing no change. SrRuO₃'s screening length on BaTiO₃ is 2.1 and 3.4 times two measured ones. An electrode twice as thick moved two stacks' changes by 0.05 eV (14 and 10%). Faces of nearly the same energy can have very different barriers, and the search can miss a lower one. Between HfO₂, Hf₀.₅Zr₀.₅O₂ and ZrO₂ on one electrode, beyond the usual shift between those films, 30% of the barriers differed by over 0.25 eV (14% of their mean), and the worst by 2.5 eV, which can reverse the change on switching. So such a difference may come from the face that was found, and not from the film or electrode.", "numerical_checks": "The relaxation took 9 DFT points, and left a largest force of 0.029 eV/Å. A single point with spin ended with no moment over 0.05 µB. A finer k-mesh moves PBEsol's barriers by up to 0.042 eV (1.0% of its gap), and the voltage across the film from 0.815 to 0.745 V (by 9%).", "the_film's_bulk": {"lattice": "stress-free", "atoms_in_its_cell": 4, "that_cell's_r²SCAN+rVV10_edges_A": [3.101, 3.101, 4.968], "angles_deg": [90.0, 90.0, 120.0], "gaps_eV": {"r²SCAN+rVV10": 4.93, "PBEsol": 4.22, "LDA": 4.32, "RPBE": 4.34, "TASK": 6.01, "HSE06": 5.67}, "the_polar_phase's_r²SCAN+rVV10_polarisation_across_the_film_uC_per_cm2": 135.2, "its_PBEsol_optical_permittivity": 4.7}, "the_electrodes": {"crystal": "bcc W", "face": "W(110)", "r²SCAN+rVV10_bulk_a_b_c_A": [3.153, 3.153, 3.153], "principal_strains_to_fit_the_film_percent": [0.4, -1.7], "atomic_planes": 5, "atoms_in_its_first_plane": {"W": 6}}, "on_switching": {"about": "The downward state is the upward one inverted. Each polarity has its own lowest interfaces, so these include any change in their bonding or registry, which a real electrode may not follow. The effective screening length is ε₀ times the barrier's change over the displacement field's, and is negative where that bonding outweighs the imperfect screening.", "either_electrode": {"electron_barrier_with_the_polarisation_pointing_away_less_towards_it_eV": {"r²SCAN+rVV10": -0.86, "PBEsol": -0.81, "LDA": -0.8, "RPBE": -0.84, "TASK": -0.89, "the_methods_agree_in_sign": "yes", "PBEsol_on_a_finer_k-mesh": -0.75}, "r²SCAN+rVV10_effective_screening_length_A": -0.027}}, "polarised_upwards": {"outcome": "It stays polar, with 102% of the bulk's polarisation across its middle.", "between_the_outermost_cation_planes_A": 17.46, "barriers_at_the_bottom_and_top_eV": {"HSE06's edges on r²SCAN+rVV10's line-up": {"for_electrons": [2.2, 3.05], "for_holes": [3.5, 2.64]}, "r²SCAN+rVV10": {"for_electrons": [2.1, 2.96], "for_holes": [2.85, 1.99]}, "PBEsol": {"for_electrons": [1.67, 2.49], "for_holes": [2.57, 1.76]}, "LDA": {"for_electrons": [1.77, 2.56], "for_holes": [2.58, 1.78]}, "RPBE": {"for_electrons": [1.74, 2.58], "for_holes": [2.62, 1.79]}, "TASK": {"for_electrons": [2.85, 3.75], "for_holes": [3.18, 2.29]}, "PBEsol_on_a_finer_k-mesh": {"for_electrons": [1.71, 2.46], "for_holes": [2.53, 1.78]}}, "upward_field_in_the_film_MV_per_cm": {"r²SCAN+rVV10": 4.9, "PBEsol": 4.7, "LDA": 4.6, "RPBE": 4.8, "TASK": 5.1}, "r²SCAN+rVV10_in_the_middle": {"upward_polarisation_of_its_structure_at_no_field_uC_per_cm2": 137.4, "upward_displacement_field_uC_per_cm2": 139.4, "strain_across_the_film_percent": 0.2}, "r²SCAN+rVV10_cation_planes_from_the_bottom": {"height_A": [0.0, 2.49, 4.97, 7.46, 9.95, 12.44, 14.93, 17.46], "cations'_offset_above_their_layer's_anions_A": [0.6, 0.6, 0.6, 0.6, 0.6, 0.6, 0.6, 0.64], "that_offset_in_the_bulk_A": [0.59, 0.59, 0.59, 0.59, 0.59, 0.59, 0.59, 0.59], "states_at_the_Fermi_level_per_eV_and_cation": [0.011, 0.00092, 9.7e-05, 1.4e-05, 4.2e-05, 0.00055, 0.0038, 0.021], "cations'_mean_Bader_charge_e": [2.39, 2.4, 2.4, 2.4, 2.4, 2.4, 2.39, 2.2]}, "r²SCAN+rVV10_interfaces": {"bottom": {"outermost_cations_to_the_electrode's_first_plane_A": 2.62, "that_plane's_buckling_A": 0.05, "outermost_non-metals'_heights_beyond_those_cations_A": {"N": [0.46, 0.48, 0.64, 0.69, 0.73]}, "contacts_from_the_film_to_the_electrode": [{"pair": "N–W", "per_nm2": 21.6, "shortest_and_mean_A": [2.15, 2.39]}, {"pair": "Al–W", "per_nm2": 24.0, "shortest_and_mean_A": [2.73, 3.0]}], "Bader_charge_of_the_electrode's_nearer_half_e_per_nm2": 4.12, "outermost_non-metals'_mean_Bader_charges_e": {"N": -2.16}, "search": "Of 192 structures relaxed on PET-MAD, no other was distinct and low enough to try in DFT."}, "top": {"outermost_cations_to_the_electrode's_first_plane_A": 2.59, "that_plane's_buckling_A": 0.1, "outermost_non-metals'_heights_beyond_those_cations_A": {"N": [-0.67, -0.65, -0.64, -0.63, -0.6]}, "contacts_from_the_film_to_the_electrode": [{"pair": "Al–W", "per_nm2": 26.4, "shortest_and_mean_A": [2.75, 3.01]}], "Bader_charge_of_the_electrode's_nearer_half_e_per_nm2": -4.55, "outermost_non-metals'_mean_Bader_charges_e": {"N": -2.39}, "search": "PET-MAD relaxed 192 structures, and DFT tried 2. In J/m² over the chosen one they had 0.01, 0.00 in r²SCAN+rVV10, roughly, and -0.30, 0.00 on PET-MAD."}}, "r²SCAN+rVV10_structure": {"formula": "N40Al40W30", "cell_A": [[0.0, 5.371, 0.0], [-7.752, 2.685, 0.0], [4.23, -0.79, 31.585]], "only_these_atoms_are_printed": "those from 0.7 Å inside the outermost cations' planes to 3.7 Å outside", "atoms_x_y_z_A": "W -7.09 5.03 -2.65; W -7.05 7.66 -2.65; W -1.97 4.01 -2.62; W -1.87 1.29 -2.62; W -4.51 3.32 -2.62; W -4.50 6.00 -2.60; N -6.16 3.52 -0.73; N -7.66 6.29 -0.69; N -3.07 3.59 -0.64; N -1.53 0.92 -0.48; N -4.59 6.22 -0.46; Al -1.50 2.70 -0.03; Al -6.13 5.34 -0.02; Al -7.73 2.70 0.00; Al -3.05 5.36 0.02; Al -4.59 2.63 0.03; N -4.62 2.70 16.79; N -1.49 2.66 16.81; N -3.04 5.35 16.82; N -6.13 5.39 16.83; N -7.71 2.68 16.86; Al -3.06 3.53 17.43; Al -4.56 6.29 17.45; Al -6.17 3.61 17.46; Al -7.70 6.26 17.46; Al -1.51 0.88 17.50; W -0.23 5.10 19.98; W -2.90 1.56 20.04; W -5.44 5.95 20.05; W -0.30 2.43 20.06; W -5.36 3.26 20.07; W -2.83 4.24 20.08"}}, "run_times": ["r²SCAN+rVV10 relaxation of the film's bulk crystal in VASP (4 atoms): 126 s on 32 vCPUs (AMD EPYC).", "r²SCAN+rVV10, PBEsol, LDA, RPBE, TASK band edges of the film's bulk crystal in VASP (4 atoms): 22 s on 32 vCPUs (AMD EPYC).", "HSE06 band edges of the film's bulk crystal in VASP (4 atoms): 49 s on 32 vCPUs (AMD EPYC).", "r²SCAN+rVV10 Berry phases and PBEsol optical permittivity of the film's bulk crystal in VASP (4 atoms): 206 s on 32 vCPUs (Intel Xeon).", "r²SCAN+rVV10 relaxation of an electrode's bulk crystal in VASP (2 atoms): 181 s on 16 vCPUs (AMD EPYC).", "search for an interface's structure with the learned potential PET-MAD, 2 runs (70 atoms): 267 to 403 s each on 32 vCPUs (AMD EPYC).", "first relaxation of a capacitor with the learned potential PET-MAD, 3 runs (90 to 110 atoms): 15 to 25 s each on 8 vCPUs (AMD EPYC, Intel Xeon).", "r²SCAN+rVV10 relaxation of a capacitor in VASP, with steps from PET-MAD, 3 runs (90 to 110 atoms): 785 to 2,093 s each on 32 vCPUs (AMD EPYC, Intel Xeon).", "r²SCAN+rVV10 single point of a capacitor in VASP, with Bader charges by critic2 (110 atoms): 388 s on 32 vCPUs (Intel Xeon).", "PBEsol, LDA, RPBE single points of a capacitor in VASP (110 atoms): 363 s on 32 vCPUs (AMD EPYC).", "PBEsol single point of a capacitor in VASP (110 atoms): 301 s on 32 vCPUs (AMD EPYC).", "r²SCAN+rVV10 single point of a capacitor with spin in VASP (110 atoms): 674 s on 32 vCPUs (AMD EPYC).", "TASK single point of a capacitor in VASP (110 atoms): 414 s on 32 vCPUs (AMD EPYC).", "r²SCAN+rVV10 band edges and Berry phase of a crystal that repeats the film's middle in VASP (4 atoms): 57 s on 32 vCPUs (AMD EPYC)."]}